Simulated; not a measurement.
{"formula": "La5Mo4O16", "space_group": "P1", "property": "refractive index and optical absorption", "method": {"name": "r²SCAN+U by independent particles, moved to HSE06's gap, without excitons, local fields, phonons or spin–orbit coupling", "program": "dft", "known_error": "We have no test on magnets, and in our tests on 54 other crystals with direct gaps over 1.2 eV, it missed the refractive index measured below the gap by 3% on average."}, "notes": ["Those differ slightly, which adds to the error of any difference between the runs, and can by itself fail a check.", "In a magnet one shift for all transitions is crude, and those within an ion's own shell, which colour many such crystals, are missing. r²SCAN+U misplaces the f levels of La, so the transitions from or to them are unreliable.", "The onsets share the error of HSE06's gap. In our one test on a magnet of a 4d or 5d metal HSE06's gap was about 2 eV wider than the measured one, and in 44 magnetic insulators of 3d metals it missed by 0.7 eV on average.", "Coordinates of k are in the reciprocal axes of the conventional cell.", "The remaining notes are on the crystal's structure and ground state.", "The gap in r²SCAN+U may be too narrow, but a U on Mo or W can also open a gap in a crystal that is really a metal.", "r²SCAN+U can choose the wrong magnetic order, or give one to a crystal that really has none.", "With a U, an order of the d orbitals can distort a crystal far more than it really does.", "A U works against bonds between atoms of Mo or W, and favours moments in their place: in our tests with r²SCAN, it removed the pairs of MoO₂'s measured structure, and took the real La₂Mo₂O₇ from 9 to 67 meV per atom above the hull. This crystal has such bonds, so its energy above the hull is probably too high."], "caution": "Some of these results are doubtful; see the notes after them.", "values": {"refractive_index_at_long_wavelengths": 2.38, "electronic_permittivity": 5.67, "refractive_index_at_589_nm": 2.55, "refractive_index_at_589_nm_by_polarisation": {"at 50° from b": 2.42, "at 40° from a": 2.58, "at 25° from c": 2.68}, "birefringence_at_long_wavelengths": 0.159, "birefringence_at_589_nm": 0.26, "abbe_number": null, "onset_of_direct_absorption_at_1_per_μm_eV": 1.94, "onset_above_band_gap_eV": 0.4, "onset_of_direct_absorption_at_10_per_μm_eV": 3.77, "direct_absorption_at_589_nm_per_μm": 6.6, "efficiency_of_an_ideal_solar_cell_0.5_μm_thick_by_direct_absorption_percent": 17.7}, "structure": {"cell": {"a": 5.651, "b": 5.66, "c": 10.48, "alpha": 93.53, "beta": 93.95, "gamma": 90.07}, "sites": [["La", "1a", 0, 0, 0], ["La", "1a", 0.0288, 0.5081, 0.724], ["La", "1a", 0.4713, 0.9701, 0.3087], ["La", "1a", 0.5137, 0.0232, 0.7135], ["La", "1a", 0.9593, 0.4819, 0.2972], ["Mo", "1a", 0.4331, 0.4351, 0.1132], ["Mo", "1a", 0.4952, 0.4946, 0.5087], ["Mo", "1a", 0.5557, 0.5557, 0.9021], ["Mo", "1a", 0.9942, 0.9929, 0.5083], ["O", "1a", 0.0701, 0.0762, 0.6816], ["O", "1a", 0.1837, 0.2827, 0.4627], ["O", "1a", 0.2096, 0.2101, 0.1811], ["O", "1a", 0.2219, 0.6846, 0.1478], ["O", "1a", 0.2907, 0.7744, 0.8675], ["O", "1a", 0.2978, 0.8085, 0.5057], ["O", "1a", 0.3038, 0.3085, 0.9426], ["O", "1a", 0.4511, 0.4511, 0.7038], ["O", "1a", 0.5411, 0.5436, 0.3144], ["O", "1a", 0.6822, 0.223, 0.1494], ["O", "1a", 0.6841, 0.6795, 0.07], ["O", "1a", 0.6902, 0.1784, 0.5094], ["O", "1a", 0.7736, 0.2905, 0.8684], ["O", "1a", 0.779, 0.7825, 0.8324], ["O", "1a", 0.8106, 0.7021, 0.5502], ["O", "1a", 0.9199, 0.9158, 0.3329]], "relaxed_in": "r²SCAN+U (U = 2.7 eV on Mo)", "starting_structure": "a calculated one from the Materials Project"}, "ground_state": {"method": "r²SCAN+U", "program": "dft", "energy_above_hull_meV_per_atom": 19, "magnetic_order": "ferrimagnetic"}, "notes_on_the_results": {"notes": ["Every transition is moved up by 0.28 eV, which makes the least direct gap 1.89 eV, as in HSE06. The band gap in HSE06 is 1.54 eV, and without a phonon or the flip of a spin nothing is absorbed between the two.", "The transition across r²SCAN+U's least direct gap, at the zone-boundary point k = (0.5, 0.5, −0.5), is weak: its Kane energy 2|p|²/m is 0.03 eV, as a mean over polarisations. The first transition at that point whose mean Kane energy is 1 eV or more lies 2.25 eV higher.", "Some polarisation reaches 1 per μm at 1.90 eV, and at 2.33 eV all of them do, a spread of 0.43 eV. The first polarisation lies at 23° from c and the last at 47° from b, 85° apart.", "Up to 9 eV, the mean ε₂, smoothed, has 5 peaks, of which the lowest in energy and the most prominent are 0.92 at 2.1 eV, 1.4 at 2.7 eV, 4.6 at 4.1 eV and 4.1 at 5.1 eV.", "Light of 589 nm lies above the direct gap, so the index there is the real part of a complex one, which we haven't tested and which can change fast with the wavelength. The mean index rises by 0.0433 from 656 to 486 nm, for an Abbe number of 35.1, which doesn't count, since the crystal absorbs at or near those wavelengths.", "Sunlight (AM1.5G) offers 27.8 mA/cm² above the band gap of 1.54 eV, of which a film 500 nm thick on a mirror, with no reflection at its front, absorbs 15.7 by direct transitions. With only the radiative loss of a perfect absorber with that gap, a film's efficiency would be 17.7%.", "HSE06 can hold up moments and open a false gap in a compound of a 4d or 5d metal that is really a metal, as many ruthenates and molybdates are.", "The remaining notes are on the crystal's structure and ground state.", "The crystal's relaxation began in space group P-1 with 25 atoms in the primitive cell, and didn't keep that symmetry."]}, "run_times": {"this_property": ["HSE06 single point with band energies (25 atoms, 24 k-points, bands at 3 k-points, spin-polarised): 2.6 min on 16 vCPUs (AMD EPYC).", "PBEsol+U single point, 2 runs (25 atoms, 8 k-points, spin-polarised): 16 to 17 s each on 4 vCPUs (AMD EPYC).", "PBEsol+U search for the lowest filling of the orbitals (25 atoms, 8 k-points, spin-polarised, light settings): 2.4 min on 4 vCPUs (AMD EPYC).", "HSE06 single point with band energies (25 atoms, 24 k-points, bands at 3 k-points, spin-polarised): 13 min on 16 vCPUs (AMD EPYC).", "r²SCAN+U single point with independent-particle optics, 2 runs (25 atoms, 120 k-points, spin-polarised): 3.3 min (1 k-point for the optics, 116 empty bands) and 75 min (153 empty bands) on 16 vCPUs (AMD EPYC).", "Together these used 25 vCPU-hours."]}}